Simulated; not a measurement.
{"formula": "BaRh2AsP", "space_group": "Cmcm", "property": "optical response and colour of a metal", "method": {"name": "r²SCAN", "program": "dft", "known_error": "In our tests on 21 metals, its reflectance near 633 nm missed the measured one by 4 percentage points in the median, but by 19 to 28 in copper, TiN and AuAl₂, and in an earlier test by 38 in VN."}, "notes": ["The spectrum is that of independent particles, without local fields or spin–orbit coupling. The free electrons' damping isn't calculated, but taken as 0.1 eV. The transitions between bands are smeared by 0.1 eV, and their lifetimes, which would smooth peaks and dips, are left out.", "A reflectance is a flat surface's at normal incidence, and the colour is that of its mirror reflection in daylight. They and ε are means over polarisations. The film is free-standing and has that mean ε, and the sunlight is AM1.5G. The sphere is far smaller than the wavelength, and a value for a range is a mean over photon energy. The dip is the lowest clear local minimum from 390 to 750 nm, and its place is only rough.", "The lowest plasmon is taken as the first energy at which ε₁ rises through zero with an ε₂ under 2, or under 5 if that zero is sharp. The strongest peak of energy loss can lie far higher. Over 8 eV ε₁ often grazes zero, so the plasmon can be many eV wide, and another zero could have counted. Its energy hasn't been tested against measurement."], "values": {"unscreened_plasma_energy_of_free_electrons_eV": 2.97, "least_unscreened_plasma_energy_over_polarisations_eV": 2.65, "polarisation_of_plasmon_and_onset": "along a", "lowest_plasmon_eV": 13.36, "interband_onset_eV": null, "reflectance_percent": {"450 nm": 35, "550 nm": 37, "633 nm": 40, "650 nm": 42}, "permittivity_at_633_nm": {"ε1": 2.7, "ε2": 10}, "dip_in_reflectance": {"wavelength_nm": 490, "reflectance_percent": 35}, "interband_ε2": {"0.5 eV": 63, "0.75 eV": 36, "1 eV": 20, "1.25 eV": 18, "1.5 eV": 13, "2 eV": 10, "3 eV": 11, "5 eV": 6.8}, "colour_CIELAB": {"L*": 67, "a*": 3, "b*": 2, "C*": 3}, "sunlight_absorbed_by_an_opaque_piece_percent": 52, "daylight_through_a_10_nm_film_percent": 39, "width_of_hyperbolic_range_eV": 0.0, "absorption_of_a_small_sphere_in_water_um2_per_um3": {"400 to 700 nm": 17, "700 to 1350 nm": 9.1}, "mean_interband_ε2_from_800_to_2500_nm": 28}, "structure": {"cell": {"a": 5.658, "b": 12.959, "c": 5.641}, "sites": [["Ba", "4c", 0, 0.2454, 0.25], ["Rh", "8e", 0.2498, 0, 0], ["As", "4c", 0, 0.6132, 0.25], ["P", "4c", 0, 0.9096, 0.25]], "relaxed_in": "r²SCAN", "starting_structure": "a calculated one from the Alexandria database"}, "ground_state": {"method": "r²SCAN", "program": "dft", "energy_above_hull_meV_per_atom": 1, "magnetic_order": "none"}, "notes_on_the_results": {"notes": ["The free electrons' plasma energy is 2.97 eV (3.2 along a, 3.0 along b and 2.6 along c). The plasmon is given for light polarised along a, where the crystal conducts best. That polarisation's ε₁ first rises through zero at 1.62 eV, but with an ε₂ of 13 that is too damped to count as a plasmon. The lowest zero that is sharp, or has little loss, is the plasmon at 13.36 eV.", "Up to 8 eV, the mean ε₂ of the transitions between bands has a local peak of 64 at 0.5 eV. For light polarised along a, the ε₂ of the transitions between bands is already over 1 at 0.3 eV, the lowest energy that is looked at, so no onset is given. A clear window, in which it stays under 1 just above the plasmon, is looked for only where the plasmon lies under 5 eV.", "At 633 nm, by axis, ε is 3.7 + 12i along a, −1.2 + 5.8i along b and 5.7 + 13i along c. Depending on the polarisation, it reflects 41% along a, 38% along b and 42% along c, a contrast of 4 points.", "The absorption of a small sphere of it in water has no strong, clear peak between 0.5 and 5 eV, but rises to 69 μm² per μm³ by 5 eV. The sphere's plasmon needs ε₁ near −3.5 and a small ε₂.", "From 3.36 eV to 5.50 eV, ε₁ is negative for one polarisation and positive for another, and that is the widest of several such stretches. But to count as hyperbolic it has to be larger in size than ε₂ in both, and no such range is 0.05 eV wide. Within that stretch it comes nearest at 4.00 eV, where ε is −4.0 + 7.7i along a, 7.3 + 4.5i along b and −4.1 + 8.3i along c."]}, "run_times": {"this_property": ["r²SCAN single point with independent-particle optics (10 atoms, 288 k-points, 156 bands, k·p interpolation between the k-points): 2.4 min on 4 vCPUs (Intel Xeon)."]}}